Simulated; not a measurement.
{"series": "C in place of Sb at the dislocations of GaSb", "what_changes": "the dislocation", "about": "These values are gathered from the members' own records, and the series may have further members that aren't given here. A pair of members is compared in the methods that have both. The methods disagree on it if two put it in opposite orders, each by more than any stated margin, and it's otherwise too close to tell if one is within that margin. Signs are counted likewise. A percentage is null where the mean size is within the margin. Agreement between methods doesn't show that they're right.", "quantities": [{"quantity": "the binding energy at the best place found, with the Fermi level at mid-gap unless a note says otherwise, in eV (positive for attraction)", "methods_and_checks": ["Plane-wave PAW DFT, on periodic arrays of dislocations 1 to 4 nm apart. r²SCAN relaxed the structures, and the other methods are single points. This kind of calculation missed its small check against measurements. In Si, r²SCAN binds neutral O 44% and neutral B 90% more strongly than measured, and neutral Au 53% more weakly, though measurements average over sites. A weaker check of sites, mostly against images of nitride alloys, passed with 9 of 10: in eight cases in GaN, AlN and diamond (four from one experiment) r²SCAN puts the solute on the observed side of the core, as its size alone would, and in GaN it picks the dislocation that gathers more Al, but not the one that gathers more Mg. Binding energies in other hosts, and the charge levels, are unchecked."], "members": [{"member": "90° Shockley partial (Ga core; double period)", "note": "Its charge is −1 at the core and −1 in the perfect crystal. Its record lists doubts.", "r²SCAN": 0.2}, {"member": "90° Shockley partial (Sb core; double period)", "note": "Its charge is −1 at the core and −1 in the perfect crystal. In r²SCAN the clean cell would itself take up charge at that Fermi level, so the neutral line isn't the true reference there. Its record lists other doubts.", "r²SCAN": 0.93, "HSE06": 0.98, "dielectric-dependent r²SCAN hybrid": 0.97}, {"member": "30° Shockley partial (Ga core)", "note": "Its charge is −1 at the core and −1 in the perfect crystal. Its record lists doubts.", "r²SCAN": 0.29, "HSE06": 0.3, "dielectric-dependent r²SCAN hybrid": 0.3}, {"member": "30° Shockley partial (Sb core)", "note": "Its charge is −1 at the core and −1 in the perfect crystal. Its record lists doubts.", "r²SCAN": 0.62, "HSE06": 0.64, "dielectric-dependent r²SCAN hybrid": 0.64}]}]}